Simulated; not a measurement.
{"formula": "Sr6AlSb2", "space_group": "P-62m", "property": "plasma frequency and Fermi velocity", "method": {"name": "r²SCAN+rVV10", "program": "The DFT code and BoltzTraP2 26.3.1", "known_error": "In our tests on 28 metals, its plasma frequencies missed the measured ones by 13% in the median and were mostly too high, most of all in the magnets Fe and FeSn, at 1.7 and 2.6 times the measured."}, "notes": ["BoltzTraP2 interpolated the bands from 160 irreducible k-points. The sums over the Fermi surface are at 300 K, without spin–orbit coupling. The plasma frequency is Drude's, unscreened. All electrons are taken to have one mean free path λ, which isn't calculated. Correlations that make electrons heavier are left out.", "These are the figures of the magnetic order that is given, and can change much with that order."], "caution": "The crystal's structure or ground state is in some doubt; see the notes after the results.", "structure": {"cell": {"a": 8.71, "c": 5.119}, "sites": [["Sr", "3f", 0.4125, 0, 0], ["Sr", "3g", 0.7463, 0, 0.5], ["Al", "1a", 0, 0, 0], ["Sb", "2d", "1/3", "2/3", 0.5]], "relaxed_in": "r²SCAN+rVV10", "starting_structure": "a calculated one from the Alexandria database"}, "values": {"plasma_frequency_eV": 1.07, "rms_fermi_velocity_1e5_m_per_s": 2.1, "resistivity_times_mean_free_path_1e-16_ohm_m2": 115, "lowest_plasma_frequency_eV": 1.04, "highest_plasma_frequency_eV": 1.08, "resistivity_times_mean_free_path_along_best_axis_1e-16_ohm_m2": 114, "resistivity_times_mean_free_path_along_worst_axis_1e-16_ohm_m2": 116, "spin_polarisation_of_current_percent": 95}, "ground_state": {"method": "r²SCAN+rVV10", "program": "dft", "energy_above_hull_meV_per_atom": 42, "magnetic_order": "ferromagnetic", "kind_of_order_is_decided_in_this_method": false}, "notes_on_the_results": {"notes": ["The plasma frequency is 1.08 eV in the ab plane and 1.04 along c, with a root mean square of 1.07.", "The resistivity times λ is 116 × 10⁻¹⁶ Ω m² in the ab plane and 114 along c, with a harmonic mean of 115.", "The mean plasma frequency is 1.06 eV for the majority spin and 0.17 eV for the minority spin, which add in squares. In these sums the two spins have 0.37 and 0.01 states per eV and atom, with root-mean-square velocities of 2.09 and 2.84 × 10⁵ m/s. With one relaxation time, the current's spin polarisation is 95%, in favour of the majority spin.", "The remaining notes are on the crystal's structure and ground state.", "The magnetic order is undecided, since a rougher run with opposed spins, which are slight within the atomic spheres, ended near or below parallel spins and wasn't followed up. DFT often gives a metal weak moments that the real one lacks, so this one's may not be real."]}, "run_times": {"this_property": ["r²SCAN+rVV10 single point with band energies, 5 runs (9 atoms, 360 k-points, spin-polarised): from 21 s (bands at 30 k-points) to 60 s (bands at 320 k-points) on 16 vCPUs (AMD EPYC), summing to 3.0 min.", "BoltzTraP2, band interpolation and Boltzmann transport, 3 runs (9 atoms, 10 bands): from 3 s (30 irreducible k-points) to 4 s (160 irreducible k-points) on 4 vCPUs (AMD EPYC), summing to 10 s.", "Together these used 49 vCPU-minutes."]}}